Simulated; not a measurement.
{"property": "adsorption energy", "adsorbate": "F", "adsorbate_name": "fluorine atom", "adsorbate_formula": "F", "surface": "bare C54-TiSi₂(001)", "series": ["Adsorption of single atoms on bare C54-TiSi₂(001), changing the element", "Adsorption of the radicals CH3, NH2, OH and F on bare C54-TiSi₂(001), changing the element", "Adsorption of F on bare silicides and aluminides, changing the compound"], "definition": "The energy of the slab with one adsorbate, less those of the relaxed clean slab and the free adsorbate, so that a negative one means binding. It has no zero-point, thermal or spin–orbit term.", "method": "Plane-wave PAW DFT, with a dipole correction and Gaussian smearing of 0.2 eV, extrapolated to none. r²SCAN+rVV10 relaxed the slabs at a cutoff of 570 eV with a shifted 2×2 mesh, and their energies are single points with a Γ-centred 3×3 mesh. rev-vdW-DF2, vdW-DF2, optB88-vdW and RPBE each relaxed the lowest structure and its references again, with no search of its own (so a looser form may be lower in it) and with the slab scaled to its own lattice, at 510 eV (570 for vdW-DF2 and optB88-vdW). The free adsorbate is in a box, at Γ with 0.01 eV of smearing. The DFT code's cutoffs are the middle of a smooth edge, and its single points have its search for lower electronic states. The slab's runs have no spin, and that with the adsorbate was tested for a magnetic state.", "slab": "The slab was cut from the bulk crystal, with 4 atomic layers. The lowest 2 are held at the bulk's places. Its cell has 32 Ti and 64 Si, and one adsorbate on one side, which is 0.64 per nm².", "search": "The learned potential PET-MAD with D3 and another learned potential proposed poses from 128 starts and 8 further moves. DFT took a few steps in 9 trials, and went on to relax 3. The search didn't look for reactions with the surface or for sites beneath it, which may lie lower. Starts were put in contact, so a barrier may lie between the gas and a structure here.", "known_errors": "This sort of face wasn't checked against measurements. On others r²SCAN+rVV10 mostly bound small adsorbates too strongly, with mean errors of 23% for atoms, radicals and CO on bare metals, 31% for other molecules there and 41% on bare conducting compounds. Against the RPA on its own structures, on Cu, Ru, Mo and TiN, r²SCAN+rVV10 bound molecules more strongly by 0.42 eV on average (44%, in 38 cases), and atoms and radicals by 0.45 eV (12%, in 17). rev-vdW-DF2 did so by 21% and 13%. In 70 random cases, two searches that were at least as thorough as this one differed by over 0.05 eV in five (by up to 1.2 eV, or about 50%), and in a sixth only one of them found a minimum with the molecule whole. So a lower structure is missed in a few per cent or more. In 25 cases, 1.3 to 2 times the area moved the energy by 0.02 eV on average (1%), and 0.19 at most. On ten metallic faces two more held layers moved CO's and O's energies by 0.06 eV on average (2%), and by 0.13 at most.", "notes": ["This four-layer slab takes a slight (2×1) distortion, which is calculated and not a measured one.", "The energies here count from a higher, metastable form."], "adsorption_energy_eV": {"r²SCAN+rVV10": -5.69, "rev-vdW-DF2": -5.82, "vdW-DF2": null, "optB88-vdW": -5.81, "RPBE": -5.4}, "why_null": {"vdW-DF2": "The slab doesn't keep its form in that functional, where atoms of the clean one moved by up to 1.1 Å."}, "the_same_from_half_of_F2_eV": {"r²SCAN+rVV10": -4.83, "rev-vdW-DF2": -4.64, "vdW-DF2": null, "optB88-vdW": -4.7, "RPBE": -4.42}, "in_r²SCAN+rVV10": {"geometry": {"about": "A bond here is a distance within 0.4 Å of the sum of two covalent radii, or 0.3 Å with H.", "binding": "It is bonded to 1 Ti of the surface.", "bonds_to_the_surface": {"adsorbate F to surface Ti": {"ang": [1.8], "bond_index_ICOBI": [0.79]}}, "height_of_its_lowest_F_over_the_outermost_Si_and_Ti_ang": 1.99, "largest_move_in_the_slab_but_for_H_ang": {"Si": 0.3}, "shortest_distance_to_its_periodic_images_ang": 12.55}, "parts_of_the_energy_eV": {"straining_the_slab": 0.27, "joining_the_two_in_those_shapes": -5.96}, "rVV10's_term_within_the_whole_eV": -0.05, "bader_charges_e": {"net_on_the_adsorbate's_atoms": -0.69, "at_its_closest_bonds_before_and_after": {"surface Ti": [1.23, 1.52]}}, "work_function_clean_and_covered_eV": [3.84, 4.09], "d_band_centre_of_the_clean_site_from_the_fermi_level_eV": {"Ti": 0.97}, "moments_muB": {"free_adsorbate": 1.0, "clean_slab": 0.0, "slab_with_the_adsorbate": 0.0, "of_which_on_the_adsorbate_by_hirshfeld": 0.0}, "vibrations": {"about": "Harmonic and unscaled. The slab is fixed but for atoms bonded to the adsorbate (unless 6.5 or more times as heavy as their partner), so some modes are partly the slab's. The zero-point change is with all of it fixed. The adsorbed list has only modes with over 12% of their kinetic energy on the adsorbate. Modes against the surface are rough, and those under 100 cm⁻¹ aren't listed.", "adsorbed_per_cm": [654], "change_of_zero_point_energy_on_adsorption_eV": 0.05}, "other_relaxed_structures": [{"binding": "It is bonded to 1 Si and 1 Ti of the surface.", "closest_bonds": ["adsorbate F to surface Ti, 2.19 Å", "adsorbate F to surface Si, 1.79 Å"], "energy_from_the_same_zero_eV": -5.25}], "structure": {"about": "In Å, from the slab's nearest atom, with z along the outward normal.", "cell_ang": [[12.547, 0.0, 0.0], [-1.763, 12.492, 0.0], [0.0, 0.0, 23.0]], "adsorbate": ["F -0.08 0.02 1.80"], "nearest_atoms_of_the_slab": ["Ti 0.00 0.00 0.00", "Si 0.86 -2.49 -0.22", "Si -0.90 2.69 -0.14", "Si -2.77 0.69 -0.24", "Si 1.74 2.16 -0.25", "Si -1.70 -2.35 -0.24", "Si 2.89 -0.65 -0.23", "Si -0.45 1.30 -2.28", "Si 0.49 -1.31 -2.32", "Ti -2.21 -0.81 -2.25"]}}, "as_the_other_functionals_relaxed_it": {"rev-vdW-DF2": {"lattice_longer_by_percent": 0.6, "bond_from_its_F_to_Ti_ang": 1.81}, "optB88-vdW": {"lattice_longer_by_percent": 1.0, "bond_from_its_F_to_Ti_ang": 1.82}, "RPBE": {"lattice_longer_by_percent": 1.3, "bond_from_its_F_to_Ti_ang": 1.82}}, "orbital_levels_from_the_vacuum_eV": {"about": "An empty level within 1.2 eV of the vacuum is left out.", "r²SCAN+rVV10": {"free_adsorbate": {"highest_filled": -10.74, "lowest_empty": -8.07}}}, "runs_below": "They are those on the slab with its adsorbate, and any that ran out of memory. The references' had like inputs, and are left out with their warnings. The first steps were stopped after six on purpose, which the DFT code can call a failure.", "run_times": ["relaxations with a learned potential, and not DFT (97 atoms): 11 s on one shared H100.", "search for poses with the learned potential PET-MAD-S 1.6.0 and D3 (97 atoms): 769 s on 16 vCPUs (Intel Xeon).", "r²SCAN+rVV10 first steps from several poses in the DFT code, 3 runs (97 atoms): 177 to 651 s each on 8 vCPUs (AMD EPYC).", "r²SCAN+rVV10 relaxation, 2 runs (97 atoms): 104 to 228 s each on 8 vCPUs (AMD EPYC).", "r²SCAN+rVV10 forces at displaced structures, for vibrations, in the DFT code (97 atoms): 547 s on 8 vCPUs (AMD EPYC).", "r²SCAN+rVV10 single point (97 atoms): 955 s on 16 vCPUs (AMD EPYC).", "r²SCAN+rVV10 single point (97 atoms): 384 s on 8 vCPUs (AMD EPYC).", "run in the DFT code that needed more memory: 457 s on 8 vCPUs (AMD EPYC).", "rev-vdW-DF2 relaxation (97 atoms): 103 s on 8 vCPUs (AMD EPYC).", "rev-vdW-DF2 single point (97 atoms): 80 s on 8 vCPUs (AMD EPYC).", "vdW-DF2 relaxation (97 atoms): 283 s on 8 vCPUs (AMD EPYC).", "vdW-DF2 single point (97 atoms): 122 s on 8 vCPUs (AMD EPYC).", "optB88-vdW relaxation (97 atoms): 133 s on 8 vCPUs (AMD EPYC).", "optB88-vdW single point (97 atoms): 90 s on 8 vCPUs (AMD EPYC).", "RPBE relaxation (97 atoms): 82 s on 8 vCPUs (AMD EPYC).", "RPBE single point (97 atoms): 66 s on 8 vCPUs (AMD EPYC)."]}